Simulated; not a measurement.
{"formula": "Ca4RhAu2", "space_group": "R-3m", "property": "relaxed structure and formation energy", "method": {"name": "r²SCAN", "program": "dft", "known_error": "On alloys and other crystals with few anions or none in our tests, it missed measured formation enthalpies by 0.05 eV per atom and volumes by 1.5% on average. Its competing phases and elements may have used any of our builds. Put on one zero, their energies agreed within 0.13 meV per atom in nine of ten, but about one magnetic run in fifty ended in another state."}, "notes": ["A learned potential took the relaxation's first steps, and DFT finished it. No distortion of lower symmetry was looked for, except any that an order of spins or orbitals brings, so the crystal may be unstable against one.", "The values with spin–orbit coupling rest on a further run, with no atom moved. All the others leave it out.", "The hull is built from a list of measured and predicted phases of these elements, in the same method. Most of those were relaxed by a learned potential and then loosely by DFT, which in a few left the potential's cell as it was.", "In our tests the cohesive energies of 22 transition metals missed by 0.4 eV per atom on average, and a compound carries its elements' errors in proportion.", "The states at the Fermi level are averaged over about 0.1 eV.", "A label such as Ca1 counts that element's sites, in the structure's order.", "The formation energy is relative to fcc Ca, fcc Rh and fcc Au.", "Our list of phases has no other structure of this formula, so none was compared."], "structure": {"cell": {"a": 4.996, "c": 24.63}, "sites": [["Ca", "6c", 0, 0, 0.1219], ["Ca", "6c", 0, 0, 0.372], ["Rh", "3a", 0, 0, 0], ["Au", "6c", 0, 0, 0.2499]], "relaxed_in": "r²SCAN", "before_relaxation": {"source": "a calculated one from the Alexandria database", "space_group": "R-3m", "cell": {"a": 5.04, "c": 24.794}, "sites": [["Ca", "6c", 0, 0, 0.1217], ["Ca", "6c", 0, 0, 0.3718], ["Rh", "3a", 0, 0, 0], ["Au", "6c", 0, 0, 0.2492]]}}, "values": {"formation_energy_eV_per_atom": -0.61, "energy_above_hull_meV_per_atom": 40, "cohesive_energy_eV_per_atom": 3.56, "band_gap_eV": 0.0, "states_at_fermi_level_per_eV_per_atom": 0.39, "unenhanced_sommerfeld_coefficient_mJ_per_K2_per_mol_of_atoms": 0.93, "density_g_per_cm3": 6.15, "volume_Å3_per_atom": 25.35, "magnetic_order": "none", "formation_energy_with_spin_orbit_eV_per_atom": -0.618, "band_gap_with_spin_orbit_eV": 0.0, "states_at_fermi_level_with_spin_orbit_per_eV_per_atom": 0.41, "dimensions_of_bonding": 3, "is_polar": false, "nearest_neighbours_Å": {"Ca–Rh": 3.0, "Ca–Au": 3.01}, "neighbours": {"Ca1": "1 Rh at 3.00 Å, 4 Au (3 at 3.04 and 1 at 3.15 Å) and 6 Ca (3 at 3.54 and 3 at 3.63 Å)", "Ca2": "4 Au (1 at 3.01 and 3 at 3.09 Å), 3 Rh at 3.04 Å and 6 Ca (3 at 3.46 and 3 at 3.54 Å)", "Rh": "8 Ca (2 at 3.00 and 6 at 3.04 Å) and 6 Au at 3.54 Å", "Au": "8 Ca at 3.01 to 3.15 Å and 3 Rh at 3.54 Å"}, "lowest_mixture_of_other_formulas": [{"formula": "Ca3Au2", "space_group": "R-3", "share_of_atoms": 0.643, "formation_energy_eV_per_atom": -0.747, "structure_is_by_analogy": true}, {"formula": "Ca5Rh2Au", "space_group": "I4/mcm", "share_of_atoms": 0.229, "formation_energy_eV_per_atom": -0.49, "structure_is_by_analogy": true}, {"formula": "CaRh2", "space_group": "P6_3/mmc", "share_of_atoms": 0.129, "formation_energy_eV_per_atom": -0.448, "structure_is_by_analogy": true}], "energy_above_that_mixture_meV_per_atom": 40}, "notes_on_the_results": {"notes": ["No lower state came from starting with parallel spins. The first, coarse run had moments, which died in the relaxation."]}, "run_times": {"relaxation_and_ground_state": ["The learned potential PET-MAD, first guess at the structure, which DFT may not use (7 atoms): 12 s on 4 vCPUs (AMD EPYC).", "r²SCAN single point, 5 runs (7 atoms): from 7 s (196 k-points, light settings) to 19 s (196 k-points, spin-polarised, light settings) on 4 vCPUs, summing to 67 s.", "r²SCAN relaxation, 2 runs (7 atoms, 256 k-points, spin-polarised, 4 steps): 13 to 15 s each on 16 vCPUs (AMD EPYC).", "r²SCAN single point with band energies (7 atoms, 256 k-points, bands at 150 k-points): 18 s on 4 vCPUs (AMD EPYC).", "r²SCAN single point with density of states (7 atoms, 108 k-points, 864-point k-mesh for the density of states): 14 s on 4 vCPUs (AMD EPYC).", "r²SCAN+SOC single point with density of states (7 atoms, 108 k-points, 864-point k-mesh for the density of states): 16 s on 16 vCPUs (AMD EPYC).", "Together these used 19 vCPU-minutes."]}}